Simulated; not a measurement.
{"formula": "V3CrCo12", "space_group": "P4/mmm", "property": "orbital make-up of the electronic states", "method": {"name": "r²SCAN, with Löwdin's projections of the states", "program": "our DFT code", "known_error": "In our tests on 61 crystals, our DFT code and VASP agreed within 0.05 eV on a centre and 1 point on a share nine times in ten, but another choice of orbitals often changes a share by 10 to 60% of itself, and typically moves a centre by 0.1 eV, or by 0.3 for an early metal's d and 0.7 for a metal's p."}, "notes": ["Our DFT code projects the states on free atoms' orbitals, made orthogonal by Löwdin's method, and our own script averages over energy, so counts and shares are approximate.", "A shell's centre is the mean energy of the middle 80% of its filled states, over all its element's atoms, and its marks are the means around their 10% and 90% points. Its count includes its share of the bonds, so a formally empty shell has one too.", "Energies are from the Fermi level, and states are counted down to −12 eV, or −17 for V 3d and Cr 3d. A shell may have gaps between its marks, so its centre is a mean and needn't be a level. Weight in a distant band can pull a mark far out, and the centre too.", "Densities of states are of both spins, and are converged to about 5%, except beside narrow peaks and in dips. Those at the Fermi level are averaged over about 0.1 eV, so beside a steep edge they take in its tail.", "The rest of the states lies in shells that aren't named, such as most elements' outer s, or in no orbital, as between the atoms. Most metals' empty p shells aren't projected on, so their neighbours' counts and shares take in part of that weight.", "The remaining notes are on the crystal's structure and ground state.", "r²SCAN puts the magnetic metals Cr, Fe and Co too low in energy beside many of their compounds, so one that has been made can seem unstable, most of all where that element is among its competing phases.", "r²SCAN can give a metal moments that are too large, or that the real one lacks, and can choose the wrong order."], "values": {"filled_shells": {"V 3d": {"electrons_per_atom": 3.9, "centre_eV": -2.85, "lower_mark_eV": -4.8, "upper_mark_eV": -0.9}, "Cr 3d": {"electrons_per_atom": 5.0, "centre_eV": -2.95, "lower_mark_eV": -4.9, "upper_mark_eV": -0.8}, "Co 3d": {"electrons_per_atom": 7.8, "centre_eV": -2.46, "lower_mark_eV": -4.4, "upper_mark_eV": -0.7}}, "states_at_the_fermi_level_per_eV_per_atom": 0.7, "mean_states_per_eV_per_atom_in_ranges_from_the_fermi_level": {"−1.5 to 0 eV": 1.26, "−0.3 to 0 eV": 0.86, "0 to 0.3 eV": 0.69, "0 to 1.5 eV": 1.44}, "shares_at_the_fermi_level_percent": {"Co 3d": 82, "V 3d": 9, "Cr 3d": 4, "the rest": 5}, "states_at_the_fermi_level_per_eV_per_atom_of_its_element": {"V 3d": 0.33, "Cr 3d": 0.46, "Co 3d": 0.76}}, "structure": {"cell": {"a": 3.519, "c": 14.052}, "sites": [["V", "1a", 0, 0, 0], ["V", "2g", 0, 0, 0.2484], ["Cr", "1b", 0, 0, 0.5], ["Co", "1c", 0.5, 0.5, 0], ["Co", "1d", 0.5, 0.5, 0.5], ["Co", "2h", 0.5, 0.5, 0.2498], ["Co", "4i", 0, 0.5, 0.1247], ["Co", "4i", 0, 0.5, 0.3755]], "relaxed_in": "r²SCAN", "starting_structure": "a calculated one from the Alexandria database"}, "ground_state": {"method": "r²SCAN", "program": "our DFT code", "energy_above_hull_meV_per_atom": 79, "magnetic_order": "ferrimagnetic"}, "notes_on_the_results": {"notes": ["Within 1.5 eV of the Fermi level the density of states, per eV and atom and averaged over about 0.1 eV, is highest (2.36) at +1.00 eV. Within 1.5 eV of the Fermi level it is lowest (0.68) at +0.25 eV."]}, "run_times": {"this_property": ["Our DFT code, r²SCAN single point with density of states (16 atoms, 300 k-points, 1,805-point k-mesh for the density of states, spin-polarised): 73 s on 16 vCPUs (AMD EPYC)."]}}